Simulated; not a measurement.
{"material": "Ni₅Ga₃ on diamond(110)", "family": "contacts to diamond", "design": {"semiconductor": "diamond", "face": "(110)", "contact": "Ni5Ga3", "termination": null}, "name": "Ni₅Ga₃ on diamond(110)", "semiconductor": "diamond", "semiconductor_face": "(110)", "contact": "Ni5Ga3", "contact_structure": "relaxed from COD 1523251", "contact_space_group": "Cmmm", "spin": "none, so any magnetic order is left out", "terminating_element": null, "segregated_element": null, "method": "Periodic cells of alternating semiconductor and contact, each with two interfaces and its own orientation of the contact, which takes the strain. The learned potential PET-MAD chose each cell's endings and arrangement. Our DFT code then relaxed all but the semiconductor's middle in r²SCAN (PAW, 480 eV). A barrier joins r²SCAN's Fermi level to the bulk's HSE06 band edges through the electrostatic potential in that middle, with spin–orbit coupling in the valence edge. It and the interface energy are means of the cell's two interfaces. The interface energy is against the bulk semiconductor and the strained contact, whose strain energy is the learned potential's, at the chemical potentials given, which are in the middle of any range that is left free, and against the pure element for any added atoms. That with no reservoir has each cell at the potentials that favour it least, of those that the two crystals allow. A relaxation has settled once its forces are under 0.12 eV/Å and the next step promises under 0.03 eV, or once they are under 0.35 eV/Å and two steps have gained under 0.03 eV.", "check_against_measurements": {"summary": "This method failed its comparison with measurements on such contacts. Against published hole barriers of 38 contacts on bare or terminated diamond, it was 0.62 eV off (root mean square), and 0.31 eV too high on average. The difference between two contacts or terminations was 0.66 eV off, which ties with the 0.67 eV of predicting none. Compounds and interface energies are unchecked. That comparison came before terminated faces were made to keep their order, and a rerun of most of those cases was no better. The calculated gap is 5.30 eV, against a measured 5.47 (as quoted by Baumann and Nemanich, Journal of Applied Physics 83, 2072, 1998). So these values are this method's, and aren't known to be a real contact's.", "properties": {}}, "notes": ["every interface is clean and at 0 K; the search lets the outer 3 to 4 Å of each crystal mix, which for a reactive metal can take up most or all of the contact, as that may be only 11 Å thick", "the search is short and can miss the lowest arrangement, and the barriers have no image lowering or band bending", "the k-mesh is shifted to leave out the zone's centre, so states at a band's very edge aren't sampled; a negative barrier means that the Fermi level lies in the band, and its size is rough", "VASP supplied the band edges' small steps from the k-mesh to the true extrema, and the spin–orbit shift"], "electron_barrier_eV": 4.17, "hole_barrier_eV": 1.12, "hse06_band_gap_eV": 5.3, "interface_energy_J_per_m2": 4.2, "interface_energy_with_no_reservoir_J_per_m2": 4.41, "values_are": "means over the cells", "cells_without_a_result": 0, "barrier_standard_error_eV": 0.07, "barrier_standard_error_is": "from the 0.14 eV by which such a contact's cells usually scatter", "chemical_potentials_against_the_elements_eV": {"C": 0.0, "Ni": -0.29, "Ga": -0.48}, "cells": [{"contact_face": "(201)", "contact_strains_percent": [1.0, -4.3], "area_angstrom2": 35.9, "formula": "C96Ga16Ni28", "electron_barrier_eV": 4.22, "hole_barrier_eV": 1.08, "interface_energy_J_per_m2": 4.14, "k_mesh": [6, 6, 1], "largest_force_eV_per_angstrom": 0.24, "relaxation_settled": true, "thickest_mixed_layer_angstrom": 0.0, "contact_atoms": 44, "contact_atoms_over_3.6_angstrom_from_the_semiconductors": 28, "structure_from_the_learned_potential": {"lattice_angstrom": [[5.035, 3.561, 0.0], [-5.035, 3.561, 0.0], [-2.341, 1.766, 29.513]], "species": ["Ni", "Ni", "Ga", "Ni", "Ni", "Ga", "Ni", "Ga", "Ga", "Ni", "Ni", "Ni", "C", "C", "C", "C", "C", "C", "C", "C", "C", "C", "C", "C", "C", "C", "C", "C", "C", "C", "C", "C", "C", "C", "C", "C", "C", "C", "C", "C", "C", "C", "C", "C", "C", "C", "C", "C", "C", "C", "C", "C", "C", "C", "C", "C", "C", "C", "C", "C", "C", "C", "C", "C", "C", "C", "C", "C", "C", "C", "C", "C", "C", "C", "C", "C", "C", "C", "C", "C", "C", "C", "C", "C", "C", "C", "C", "C", "C", "C", "C", "C", "C", "C", "C", "C", "C", "C", "C", "C", "C", "C", "C", "C", "C", "C", "C", "C", "Ni", "Ni", "Ni", "Ga", "Ni", "Ga", "Ga", "Ni", "Ni", "Ga", "Ni", "Ni", "Ni", "Ni", "Ga", "Ga", "Ni", "Ga", "Ni", "Ni", "Ni", "Ni", "Ga", "Ga", "Ni", "Ga", "Ni", "Ni", "Ni", "Ni", "Ga", "Ga"], "cartesian_positions_angstrom": [[-3.707, 3.855, -11.114], [-1.054, 3.832, -10.981], [3.95, 3.864, -10.927], [1.555, 3.832, -10.804], [0.048, 5.666, -9.808], [-2.439, 2.298, -9.776], [0.078, 2.033, -9.709], [2.582, 1.834, -9.704], [1.201, 4.005, -8.429], [3.721, 3.89, -8.359], [-1.188, 3.864, -8.317], [-3.816, 3.857, -8.312], [1.262, 1.792, -6.954], [-1.274, 1.789, -6.94], [-1.24, 5.35, -6.931], [1.262, 5.395, -6.919], [-0.022, 2.634, -6.927], [2.548, 2.637, -6.918], [0.006, 6.227, -6.914], [-2.516, 2.671, -6.911], [0.004, 3.566, -5.674], [2.519, 3.569, -5.674], [1.26, 4.451, -5.661], [-2.511, 3.584, -5.665], [-0.004, 0.021, -5.671], [3.769, 4.45, -5.663], [1.262, 0.896, -5.667], [-1.248, 4.446, -5.661], [1.259, 5.34, -4.399], [-1.26, 1.784, -4.4], [-2.519, 2.671, -4.403], [-1.256, 5.342, -4.402], [1.263, 1.784, -4.403], [2.519, 2.666, -4.406], [0.003, 2.668, -4.406], [0.0, 6.229, -4.406], [-2.518, 3.561, -3.147], [1.259, 4.451, -3.147], [0.0, 0.0, -3.147], [-1.259, 4.451, -3.147], [0.0, 3.561, -3.147], [-1.259, 0.89, -3.147], [2.518, 3.561, -3.147], [1.259, 0.89, -3.147], [-1.259, 5.341, -1.888], [-2.518, 2.67, -1.888], [1.259, 1.78, -1.888], [0.0, 6.231, -1.888], [1.259, 5.341, -1.888], [0.0, 2.67, -1.888], [-1.259, 1.78, -1.888], [2.518, 2.67, -1.888], [0.0, 0.0, -0.629], [-1.259, 4.451, -0.629], [2.518, 3.561, -0.629], [1.259, 0.89, -0.629], [-2.518, 3.561, -0.629], [1.259, 4.451, -0.629], [0.0, 3.561, -0.629], [-1.259, 0.89, -0.629], [1.259, 1.78, 0.629], [0.0, 6.231, 0.629], [-1.259, 1.78, 0.629], [2.518, 2.67, 0.629], [-1.259, 5.341, 0.629], [-2.518, 2.67, 0.629], [1.259, 5.341, 0.629], [0.0, 2.67, 0.629], [2.518, 3.561, 1.888], [1.259, 0.89, 1.888], [0.0, 3.561, 1.888], [-1.259, 0.89, 1.888], [0.0, 0.0, 1.888], [-1.259, 4.451, 1.888], [-2.518, 3.561, 1.888], [1.259, 4.451, 1.888], [-1.259, 1.78, 3.147], [2.518, 2.67, 3.147], [1.259, 5.341, 3.147], [0.0, 2.67, 3.147], [1.259, 1.78, 3.147], [0.0, 6.231, 3.147], [-1.259, 5.341, 3.147], [-2.518, 2.67, 3.147], [2.516, 3.562, 4.404], [-3.781, 4.45, 4.402], [-1.265, 4.449, 4.402], [-0.006, 3.566, 4.4], [-2.522, 3.556, 4.405], [1.257, 4.448, 4.405], [-5.037, 3.561, 4.406], [-1.263, 0.889, 4.407], [-0.005, 2.662, 5.658], [2.514, 2.672, 5.67], [-2.518, 2.662, 5.666], [0.006, 6.226, 5.667], [1.258, 1.788, 5.674], [-1.255, 5.355, 5.675], [1.255, 5.34, 5.682], [-1.257, 1.779, 5.679], [-3.772, 4.428, 6.915], [-1.258, 4.43, 6.912], [-2.513, 3.597, 6.929], [1.233, 4.405, 6.926], [3.801, 4.405, 6.934], [-0.012, 3.558, 6.936], [-5.022, 3.559, 6.948], [2.517, 3.562, 6.962], [2.546, 2.06, 8.317], [-0.082, 2.072, 8.325], [0.05, 5.657, 8.364], [-2.466, 2.213, 8.44], [3.693, 3.799, 9.717], [1.19, 3.597, 9.717], [-3.864, 4.065, 9.785], [-1.312, 3.875, 9.814], [-2.819, 2.038, 10.812], [-0.176, 5.631, 10.934], [-0.212, 2.038, 10.99], [2.445, 2.06, 11.123], [0.933, 3.835, 12.227], [-4.088, 3.824, 12.26], [-1.578, 3.616, 12.257], [3.46, 4.042, 12.243], [-0.539, 5.611, 13.361], [2.088, 2.06, 13.505], [2.087, 5.601, 13.492], [-0.317, 2.049, 13.623], [-1.808, 3.83, 14.756], [3.24, 3.83, 14.766], [-4.32, 3.607, 14.761], [0.715, 4.05, 14.761], [1.749, 2.05, 15.9], [-0.656, 2.06, 16.018], [-0.656, 5.6, 16.03], [1.971, 5.61, 16.161], [-4.552, 3.824, 17.261], [0.498, 3.834, 17.294], [3.01, 3.616, 17.265], [-2.029, 4.042, 17.279]]}, "structure_relaxed_in_r2scan": {"lattice_angstrom": [[5.035, 3.561, 0.0], [-5.035, 3.561, 0.0], [-2.3, 1.773, 29.557]], "species": ["Ni", "Ni", "Ga", "Ni", "Ni", "Ga", "Ni", "Ga", "Ga", "Ni", "Ni", "Ni", "C", "C", "C", "C", "C", "C", "C", "C", "C", "C", "C", "C", "C", "C", "C", "C", "C", "C", "C", "C", "C", "C", "C", "C", "C", "C", "C", "C", "C", "C", "C", "C", "C", "C", "C", "C", "C", "C", "C", "C", "C", "C", "C", "C", "C", "C", "C", "C", "C", "C", "C", "C", "C", "C", "C", "C", "C", "C", "C", "C", "C", "C", "C", "C", "C", "C", "C", "C", "C", "C", "C", "C", "C", "C", "C", "C", "C", "C", "C", "C", "C", "C", "C", "C", "C", "C", "C", "C", "C", "C", "C", "C", "C", "C", "C", "C", "Ni", "Ni", "Ni", "Ga", "Ni", "Ga", "Ga", "Ni", "Ni", "Ga", "Ni", "Ni", "Ni", "Ni", "Ga", "Ga", "Ni", "Ga", "Ni", "Ni", "Ni", "Ni", "Ga", "Ga", "Ni", "Ga", "Ni", "Ni", "Ni", "Ni", "Ga", "Ga"], "cartesian_positions_angstrom": [[-3.698, 3.878, -11.125], [-1.053, 3.858, -10.997], [3.957, 3.877, -10.952], [1.563, 3.852, -10.791], [0.07, 5.69, -9.798], [-2.434, 2.315, -9.78], [0.076, 2.048, -9.701], [2.597, 1.855, -9.717], [1.201, 3.998, -8.395], [3.753, 3.884, -8.373], [-1.217, 3.878, -8.343], [-3.796, 3.877, -8.329], [1.258, 1.789, -6.938], [-1.275, 1.788, -6.923], [-1.252, 5.361, -6.927], [1.25, 5.408, -6.909], [-0.018, 2.631, -6.924], [2.533, 2.65, -6.916], [-0.009, 6.227, -6.901], [-2.517, 2.673, -6.912], [-0.005, 3.57, -5.68], [2.515, 3.566, -5.672], [1.257, 4.451, -5.66], [-2.516, 3.575, -5.669], [-0.004, 0.017, -5.668], [3.769, 4.443, -5.664], [1.259, 0.891, -5.673], [-1.259, 4.447, -5.667], [1.26, 5.347, -4.403], [-1.26, 1.787, -4.404], [-2.516, 2.675, -4.407], [-1.26, 5.343, -4.404], [1.259, 1.781, -4.408], [2.514, 2.668, -4.405], [0.003, 2.67, -4.411], [-0.004, 6.23, -4.406], [-2.518, 3.561, -3.147], [1.259, 4.451, -3.147], [0.0, 0.0, -3.147], [-1.259, 4.451, -3.147], [0.0, 3.561, -3.147], [-1.259, 0.89, -3.147], [2.518, 3.561, -3.147], [1.259, 0.89, -3.147], [-1.259, 5.341, -1.888], [-2.518, 2.67, -1.888], [1.259, 1.78, -1.888], [0.0, 6.231, -1.888], [1.259, 5.341, -1.888], [0.0, 2.67, -1.888], [-1.259, 1.78, -1.888], [2.518, 2.67, -1.888], [0.0, 0.0, -0.629], [-1.259, 4.451, -0.629], [2.518, 3.561, -0.629], [1.259, 0.89, -0.629], [-2.518, 3.561, -0.629], [1.259, 4.451, -0.629], [0.0, 3.561, -0.629], [-1.259, 0.89, -0.629], [1.259, 1.78, 0.629], [0.0, 6.231, 0.629], [-1.259, 1.78, 0.629], [2.518, 2.67, 0.629], [-1.259, 5.341, 0.629], [-2.518, 2.67, 0.629], [1.259, 5.341, 0.629], [0.0, 2.67, 0.629], [2.518, 3.561, 1.888], [1.259, 0.89, 1.888], [0.0, 3.561, 1.888], [-1.259, 0.89, 1.888], [0.0, 0.0, 1.888], [-1.259, 4.451, 1.888], [-2.518, 3.561, 1.888], [1.259, 4.451, 1.888], [-1.259, 1.78, 3.147], [2.518, 2.67, 3.147], [1.259, 5.341, 3.147], [0.0, 2.67, 3.147], [1.259, 1.78, 3.147], [0.0, 6.231, 3.147], [-1.259, 5.341, 3.147], [-2.518, 2.67, 3.147], [2.514, 3.558, 4.41], [-3.777, 4.453, 4.405], [-1.26, 4.448, 4.404], [-0.004, 3.562, 4.404], [-2.521, 3.561, 4.406], [1.257, 4.444, 4.401], [-5.033, 3.566, 4.404], [-1.263, 0.884, 4.406], [-0.003, 2.665, 5.666], [2.509, 2.662, 5.672], [-2.518, 2.662, 5.662], [0.003, 6.217, 5.661], [1.248, 1.786, 5.669], [-1.26, 5.353, 5.667], [1.256, 5.34, 5.67], [-1.254, 1.784, 5.674], [-3.78, 4.448, 6.914], [-1.255, 4.442, 6.901], [-2.514, 3.621, 6.91], [1.245, 4.423, 6.914], [3.791, 4.406, 6.919], [-0.011, 3.578, 6.926], [-5.022, 3.563, 6.919], [2.518, 3.559, 6.937], [2.531, 2.09, 8.33], [-0.048, 2.093, 8.342], [0.019, 5.66, 8.372], [-2.465, 2.211, 8.395], [3.695, 3.822, 9.7], [1.174, 3.628, 9.718], [-3.866, 4.089, 9.78], [-1.335, 3.903, 9.798], [-2.828, 2.065, 10.791], [-0.186, 5.651, 10.952], [-0.212, 2.071, 10.998], [2.434, 2.091, 11.126], [0.943, 3.865, 12.246], [-4.079, 3.842, 12.275], [-1.576, 3.63, 12.255], [3.468, 4.078, 12.236], [-0.54, 5.633, 13.38], [2.098, 2.083, 13.518], [2.108, 5.621, 13.508], [-0.302, 2.076, 13.634], [-1.786, 3.852, 14.774], [3.256, 3.852, 14.784], [-4.301, 3.618, 14.778], [0.735, 4.085, 14.778], [1.771, 2.076, 15.923], [-0.628, 2.082, 16.039], [-0.638, 5.621, 16.049], [2.01, 5.633, 16.177], [-4.522, 3.842, 17.282], [0.527, 3.864, 17.311], [3.046, 3.63, 17.302], [-1.998, 4.077, 17.321]]}}, {"contact_face": "(110)", "contact_strains_percent": [0.7, -3.7], "area_angstrom2": 35.9, "formula": "C104Ga18Ni34", "electron_barrier_eV": 4.23, "hole_barrier_eV": 1.07, "interface_energy_J_per_m2": 4.11, "k_mesh": [6, 6, 1], "largest_force_eV_per_angstrom": 0.31, "relaxation_settled": true, "thickest_mixed_layer_angstrom": 0.0, "contact_atoms": 52, "contact_atoms_over_3.6_angstrom_from_the_semiconductors": 36, "structure_from_the_learned_potential": {"lattice_angstrom": [[5.035, 3.561, 0.0], [-5.035, 3.561, 0.0], [-3.947, -0.009, 33.157]], "species": ["Ni", "Ni", "Ga", "Ga", "Ni", "Ni", "Ga", "Ga", "Ni", "Ni", "Ni", "Ni", "C", "C", "C", "C", "C", "C", "C", "C", "C", "C", "C", "C", "C", "C", "C", "C", "C", "C", "C", "C", "C", "C", "C", "C", "C", "C", "C", "C", "C", "C", "C", "C", "C", "C", "C", "C", "C", "C", "C", "C", "C", "C", "C", "C", "C", "C", "C", "C", "C", "C", "C", "C", "C", "C", "C", "C", "C", "C", "C", "C", "C", "C", "C", "C", "C", "C", "C", "C", "C", "C", "C", "C", "C", "C", "C", "C", "C", "C", "C", "C", "C", "C", "C", "C", "C", "C", "C", "C", "C", "C", "C", "C", "C", "C", "C", "C", "C", "C", "C", "C", "C", "C", "C", "C", "Ni", "Ni", "Ni", "Ni", "Ga", "Ga", "Ni", "Ni", "Ga", "Ga", "Ni", "Ni", "Ni", "Ni", "Ga", "Ga", "Ni", "Ni", "Ni", "Ni", "Ga", "Ga", "Ni", "Ni", "Ga", "Ga", "Ni", "Ni", "Ni", "Ni", "Ga", "Ga", "Ni", "Ni", "Ni", "Ni", "Ga", "Ga", "Ni", "Ni"], "cartesian_positions_angstrom": [[1.492, 3.774, -10.903], [-3.544, 3.774, -10.904], [-1.018, 3.783, -10.892], [4.017, 3.783, -10.892], [0.023, 5.574, -9.739], [0.023, 2.014, -9.739], [2.47, 2.005, -9.533], [-2.566, 2.005, -9.533], [-1.244, 3.883, -8.318], [3.791, 3.885, -8.317], [-3.823, 3.86, -8.297], [1.213, 3.861, -8.296], [-1.262, 5.363, -6.946], [-1.261, 1.805, -6.944], [0.001, 6.217, -6.93], [1.256, 1.792, -6.941], [0.005, 2.654, -6.932], [1.252, 5.354, -6.936], [-2.525, 2.657, -6.922], [2.512, 2.658, -6.92], [2.52, 3.573, -5.669], [-2.519, 3.57, -5.671], [0.0, 3.566, -5.671], [-1.258, 4.448, -5.672], [0.001, 7.125, -5.666], [3.781, 4.453, -5.668], [-3.779, 4.445, -5.668], [1.258, 4.444, -5.665], [0.01, 2.67, -4.407], [2.521, 2.672, -4.406], [-1.253, 1.788, -4.402], [-1.258, 5.34, -4.406], [-2.516, 2.67, -4.406], [0.002, 6.226, -4.402], [1.266, 1.778, -4.407], [1.263, 5.341, -4.407], [-2.518, 3.561, -3.147], [1.259, 4.451, -3.147], [0.0, 0.0, -3.147], [-1.259, 4.451, -3.147], [0.0, 3.561, -3.147], [-1.259, 0.89, -3.147], [2.518, 3.561, -3.147], [1.259, 0.89, -3.147], [-1.259, 5.341, -1.888], [-2.518, 2.67, -1.888], [1.259, 1.78, -1.888], [0.0, 6.231, -1.888], [1.259, 5.341, -1.888], [0.0, 2.67, -1.888], [-1.259, 1.78, -1.888], [2.518, 2.67, -1.888], [0.0, 0.0, -0.629], [-1.259, 4.451, -0.629], [2.518, 3.561, -0.629], [1.259, 0.89, -0.629], [-2.518, 3.561, -0.629], [1.259, 4.451, -0.629], [0.0, 3.561, -0.629], [-1.259, 0.89, -0.629], [1.259, 1.78, 0.629], [0.0, 6.231, 0.629], [-1.259, 1.78, 0.629], [2.518, 2.67, 0.629], [-1.259, 5.341, 0.629], [-2.518, 2.67, 0.629], [1.259, 5.341, 0.629], [0.0, 2.67, 0.629], [2.518, 3.561, 1.888], [1.259, 0.89, 1.888], [0.0, 3.561, 1.888], [-1.259, 0.89, 1.888], [0.0, 0.0, 1.888], [-1.259, 4.451, 1.888], [-2.518, 3.561, 1.888], [1.259, 4.451, 1.888], [-1.259, 1.78, 3.147], [2.518, 2.67, 3.147], [1.259, 5.341, 3.147], [0.0, 2.67, 3.147], [1.259, 1.78, 3.147], [0.0, 6.231, 3.147], [-1.259, 5.341, 3.147], [-2.518, 2.67, 3.147], [2.517, 3.56, 4.406], [-0.003, 0.007, 4.401], [-2.518, 3.566, 4.402], [0.003, 3.565, 4.403], [3.773, 4.455, 4.409], [-3.778, 4.453, 4.407], [1.262, 4.454, 4.408], [-1.256, 4.452, 4.406], [-0.003, 6.241, 5.664], [2.52, 2.673, 5.668], [-1.264, 1.788, 5.668], [-2.526, 2.675, 5.663], [1.257, 1.79, 5.664], [1.25, 5.346, 5.67], [-0.003, 2.676, 5.666], [-1.256, 5.345, 5.664], [3.78, 4.444, 6.924], [-1.262, 4.446, 6.922], [1.257, 4.446, 6.93], [5.04, 3.569, 6.934], [2.518, 3.571, 6.934], [1.26, 0.891, 6.924], [-2.521, 3.568, 6.934], [-0.004, 3.571, 6.933], [2.521, 2.648, 8.179], [-2.512, 2.65, 8.18], [-0.003, 6.21, 8.19], [-0.004, 2.651, 8.189], [-1.256, 5.347, 8.196], [-1.256, 1.786, 8.197], [1.258, 5.358, 8.203], [1.255, 1.795, 8.203], [-1.236, 3.853, 9.557], [3.8, 3.852, 9.557], [-3.813, 3.881, 9.582], [1.222, 3.88, 9.581], [-2.49, 1.996, 10.796], [2.546, 1.996, 10.796], [-0.044, 2.008, 11.004], [-0.044, 5.568, 11.004], [-4.036, 3.776, 12.154], [0.999, 3.776, 12.154], [-1.514, 3.766, 12.166], [3.522, 3.766, 12.166], [2.052, 1.989, 13.338], [2.052, 5.55, 13.338], [-0.522, 1.991, 13.566], [-0.522, 5.552, 13.566], [0.766, 3.77, 14.683], [-4.27, 3.77, 14.683], [-1.752, 3.771, 14.685], [3.284, 3.771, 14.685], [2.06, 1.991, 15.813], [2.06, 5.552, 15.813], [-0.517, 1.99, 16.048], [-0.517, 5.551, 16.048], [0.534, 3.77, 17.209], [-4.501, 3.77, 17.209], [-1.985, 3.771, 17.21], [3.051, 3.771, 17.21], [1.584, 1.99, 18.371], [1.584, 5.55, 18.371], [-0.993, 1.991, 18.607], [-0.993, 5.551, 18.607], [0.301, 3.769, 19.735], [0.301, 0.209, 19.735], [-2.218, 3.77, 19.735], [2.818, 3.77, 19.735], [1.588, 1.99, 20.854], [1.588, 5.55, 20.854], [-0.985, 1.987, 21.08], [-0.985, 5.547, 21.08]]}, "structure_relaxed_in_r2scan": {"lattice_angstrom": [[5.035, 3.561, 0.0], [-5.035, 3.561, 0.0], [-3.871, -0.03, 33.196]], "species": ["Ni", "Ni", "Ga", "Ga", "Ni", "Ni", "Ga", "Ga", "Ni", "Ni", "Ni", "Ni", "C", "C", "C", "C", "C", "C", "C", "C", "C", "C", "C", "C", "C", "C", "C", "C", "C", "C", "C", "C", "C", "C", "C", "C", "C", "C", "C", "C", "C", "C", "C", "C", "C", "C", "C", "C", "C", "C", "C", "C", "C", "C", "C", "C", "C", "C", "C", "C", "C", "C", "C", "C", "C", "C", "C", "C", "C", "C", "C", "C", "C", "C", "C", "C", "C", "C", "C", "C", "C", "C", "C", "C", "C", "C", "C", "C", "C", "C", "C", "C", "C", "C", "C", "C", "C", "C", "C", "C", "C", "C", "C", "C", "C", "C", "C", "C", "C", "C", "C", "C", "C", "C", "C", "C", "Ni", "Ni", "Ni", "Ni", "Ga", "Ga", "Ni", "Ni", "Ga", "Ga", "Ni", "Ni", "Ni", "Ni", "Ga", "Ga", "Ni", "Ni", "Ni", "Ni", "Ga", "Ga", "Ni", "Ni", "Ga", "Ga", "Ni", "Ni", "Ni", "Ni", "Ga", "Ga", "Ni", "Ni", "Ni", "Ni", "Ga", "Ga", "Ni", "Ni"], "cartesian_positions_angstrom": [[1.476, 3.822, -10.907], [-3.559, 3.822, -10.907], [-1.044, 3.828, -10.893], [3.992, 3.828, -10.892], [0.015, 5.625, -9.719], [0.014, 2.064, -9.72], [2.464, 2.057, -9.499], [-2.571, 2.057, -9.498], [-1.245, 3.903, -8.337], [3.79, 3.903, -8.334], [-3.818, 3.889, -8.326], [1.219, 3.888, -8.325], [-1.257, 5.35, -6.93], [-1.26, 1.802, -6.928], [-0.004, 6.203, -6.913], [1.253, 1.792, -6.926], [0.001, 2.642, -6.916], [1.25, 5.356, -6.927], [-2.524, 2.659, -6.911], [2.518, 2.651, -6.912], [2.518, 3.56, -5.672], [-2.517, 3.564, -5.671], [-0.005, 3.568, -5.677], [-1.263, 4.442, -5.67], [0.0, 7.127, -5.67], [3.776, 4.446, -5.67], [-3.774, 4.444, -5.666], [1.259, 4.443, -5.668], [0.0, 2.672, -4.407], [2.52, 2.662, -4.405], [-1.258, 1.785, -4.407], [-1.257, 5.337, -4.41], [-2.518, 2.67, -4.405], [-0.001, 6.224, -4.403], [1.256, 1.781, -4.405], [1.261, 5.34, -4.405], [-2.518, 3.561, -3.147], [1.259, 4.451, -3.147], [0.0, 0.0, -3.147], [-1.259, 4.451, -3.147], [0.0, 3.561, -3.147], [-1.259, 0.89, -3.147], [2.518, 3.561, -3.147], [1.259, 0.89, -3.147], [-1.259, 5.341, -1.888], [-2.518, 2.67, -1.888], [1.259, 1.78, -1.888], [0.0, 6.231, -1.888], [1.259, 5.341, -1.888], [0.0, 2.67, -1.888], [-1.259, 1.78, -1.888], [2.518, 2.67, -1.888], [0.0, 0.0, -0.629], [-1.259, 4.451, -0.629], [2.518, 3.561, -0.629], [1.259, 0.89, -0.629], [-2.518, 3.561, -0.629], [1.259, 4.451, -0.629], [0.0, 3.561, -0.629], [-1.259, 0.89, -0.629], [1.259, 1.78, 0.629], [0.0, 6.231, 0.629], [-1.259, 1.78, 0.629], [2.518, 2.67, 0.629], [-1.259, 5.341, 0.629], [-2.518, 2.67, 0.629], [1.259, 5.341, 0.629], [0.0, 2.67, 0.629], [2.518, 3.561, 1.888], [1.259, 0.89, 1.888], [0.0, 3.561, 1.888], [-1.259, 0.89, 1.888], [0.0, 0.0, 1.888], [-1.259, 4.451, 1.888], [-2.518, 3.561, 1.888], [1.259, 4.451, 1.888], [-1.259, 1.78, 3.147], [2.518, 2.67, 3.147], [1.259, 5.341, 3.147], [0.0, 2.67, 3.147], [1.259, 1.78, 3.147], [0.0, 6.231, 3.147], [-1.259, 5.341, 3.147], [-2.518, 2.67, 3.147], [2.521, 3.562, 4.407], [0.006, 0.006, 4.406], [-2.514, 3.564, 4.406], [-0.0, 3.567, 4.408], [3.779, 4.449, 4.401], [-3.772, 4.453, 4.406], [1.264, 4.449, 4.405], [-1.259, 4.456, 4.404], [0.001, 6.233, 5.663], [2.522, 2.669, 5.662], [-1.268, 1.782, 5.662], [-2.525, 2.673, 5.666], [1.26, 1.787, 5.665], [1.255, 5.341, 5.664], [-0.003, 2.665, 5.659], [-1.253, 5.344, 5.667], [3.782, 4.439, 6.922], [-1.256, 4.44, 6.92], [1.263, 4.442, 6.93], [5.038, 3.564, 6.929], [2.524, 3.565, 6.927], [1.26, 0.88, 6.921], [-2.514, 3.567, 6.933], [0.003, 3.563, 6.927], [2.516, 2.65, 8.163], [-2.511, 2.654, 8.169], [-0.006, 6.198, 8.169], [-0.002, 2.635, 8.168], [-1.259, 5.347, 8.182], [-1.256, 1.785, 8.185], [1.258, 5.359, 8.189], [1.254, 1.786, 8.186], [-1.238, 3.879, 9.582], [3.796, 3.878, 9.582], [-3.808, 3.894, 9.591], [1.227, 3.894, 9.588], [-2.49, 2.043, 10.756], [2.545, 2.043, 10.757], [-0.042, 2.049, 10.976], [-0.041, 5.609, 10.976], [-4.028, 3.811, 12.15], [1.008, 3.81, 12.15], [-1.512, 3.803, 12.165], [3.523, 3.803, 12.165], [2.057, 2.022, 13.354], [2.057, 5.583, 13.354], [-0.522, 2.019, 13.562], [-0.522, 5.58, 13.562], [0.782, 3.796, 14.691], [-4.254, 3.796, 14.691], [-1.736, 3.795, 14.694], [3.3, 3.795, 14.694], [2.082, 2.014, 15.82], [2.082, 5.575, 15.82], [-0.501, 2.01, 16.049], [-0.501, 5.57, 16.049], [0.556, 3.789, 17.227], [-4.479, 3.789, 17.227], [-1.962, 3.79, 17.227], [3.074, 3.79, 17.227], [1.614, 2.008, 18.404], [1.614, 5.568, 18.405], [-0.968, 2.011, 18.634], [-0.968, 5.571, 18.634], [0.335, 3.79, 19.763], [0.335, 0.23, 19.763], [-2.183, 3.789, 19.76], [2.852, 3.789, 19.76], [1.642, 2.011, 20.892], [1.642, 5.571, 20.892], [-0.937, 2.013, 21.1], [-0.937, 5.573, 21.1]]}}, {"contact_face": "(021)", "contact_strains_percent": [6.5, -4.0], "area_angstrom2": 35.9, "formula": "C104Ga15Ni29", "electron_barrier_eV": 4.26, "hole_barrier_eV": 1.04, "interface_energy_J_per_m2": 3.99, "k_mesh": [6, 6, 1], "largest_force_eV_per_angstrom": 0.315, "relaxation_settled": true, "thickest_mixed_layer_angstrom": 0.0, "contact_atoms": 44, "contact_atoms_over_3.6_angstrom_from_the_semiconductors": 28, "structure_from_the_learned_potential": {"lattice_angstrom": [[5.035, 3.561, 0.0], [-5.035, 3.561, 0.0], [-3.826, 0.546, 30.826]], "species": ["Ni", "Ni", "Ni", "Ni", "Ga", "Ni", "Ga", "Ga", "Ni", "Ni", "Ni", "Ni", "C", "C", "C", "C", "C", "C", "C", "C", "C", "C", "C", "C", "C", "C", "C", "C", "C", "C", "C", "C", "C", "C", "C", "C", "C", "C", "C", "C", "C", "C", "C", "C", "C", "C", "C", "C", "C", "C", "C", "C", "C", "C", "C", "C", "C", "C", "C", "C", "C", "C", "C", "C", "C", "C", "C", "C", "C", "C", "C", "C", "C", "C", "C", "C", "C", "C", "C", "C", "C", "C", "C", "C", "C", "C", "C", "C", "C", "C", "C", "C", "C", "C", "C", "C", "C", "C", "C", "C", "C", "C", "C", "C", "C", "C", "C", "C", "C", "C", "C", "C", "C", "C", "C", "C", "Ni", "Ni", "Ni", "Ni", "Ga", "Ga", "Ni", "Ga", "Ni", "Ni", "Ni", "Ni", "Ga", "Ni", "Ga", "Ga", "Ni", "Ni", "Ni", "Ni", "Ga", "Ni", "Ga", "Ga", "Ni", "Ni", "Ni", "Ni", "Ga", "Ni", "Ga", "Ga"], "cartesian_positions_angstrom": [[0.015, 5.515, -12.2], [2.536, 2.089, -12.199], [0.01, 1.942, -12.178], [-2.505, 1.809, -12.179], [-3.645, 3.756, -11.028], [-1.262, 3.766, -10.899], [3.805, 3.764, -10.864], [1.145, 3.765, -10.826], [-2.548, 2.117, -9.587], [-0.027, 5.669, -9.589], [2.538, 2.074, -9.579], [-0.007, 2.075, -9.566], [-2.521, 3.577, -8.205], [2.52, 3.57, -8.193], [0.003, 3.573, -8.201], [-1.257, 4.429, -8.203], [-0.005, 0.013, -8.2], [-3.785, 4.429, -8.182], [1.265, 4.433, -8.187], [3.778, 4.431, -8.171], [-2.516, 2.668, -6.928], [2.519, 2.66, -6.924], [1.256, 5.347, -6.93], [-1.258, 5.34, -6.937], [-1.257, 1.79, -6.927], [1.257, 1.78, -6.929], [-0.005, 6.228, -6.928], [0.001, 2.668, -6.927], [1.255, 4.447, -5.658], [-1.264, 4.454, -5.664], [-2.52, 3.56, -5.662], [-5.04, 3.558, -5.662], [3.775, 4.45, -5.664], [-3.782, 4.445, -5.662], [-0.008, 3.56, -5.663], [2.518, 3.558, -5.66], [1.263, 5.341, -4.401], [-1.258, 5.34, -4.4], [1.258, 1.778, -4.404], [-2.517, 2.671, -4.402], [-1.262, 1.777, -4.403], [0.003, 6.227, -4.403], [-0.003, 2.666, -4.401], [2.518, 2.667, -4.399], [-2.518, 3.561, -3.147], [1.259, 4.451, -3.147], [0.0, 0.0, -3.147], [-1.259, 4.451, -3.147], [0.0, 3.561, -3.147], [-1.259, 0.89, -3.147], [2.518, 3.561, -3.147], [1.259, 0.89, -3.147], [-1.259, 5.341, -1.888], [-2.518, 2.67, -1.888], [1.259, 1.78, -1.888], [0.0, 6.231, -1.888], [1.259, 5.341, -1.888], [0.0, 2.67, -1.888], [-1.259, 1.78, -1.888], [2.518, 2.67, -1.888], [0.0, 0.0, -0.629], [-1.259, 4.451, -0.629], [2.518, 3.561, -0.629], [1.259, 0.89, -0.629], [-2.518, 3.561, -0.629], [1.259, 4.451, -0.629], [0.0, 3.561, -0.629], [-1.259, 0.89, -0.629], [1.259, 1.78, 0.629], [0.0, 6.231, 0.629], [-1.259, 1.78, 0.629], [2.518, 2.67, 0.629], [-1.259, 5.341, 0.629], [-2.518, 2.67, 0.629], [1.259, 5.341, 0.629], [0.0, 2.67, 0.629], [2.518, 3.561, 1.888], [1.259, 0.89, 1.888], [0.0, 3.561, 1.888], [-1.259, 0.89, 1.888], [0.0, 0.0, 1.888], [-1.259, 4.451, 1.888], [-2.518, 3.561, 1.888], [1.259, 4.451, 1.888], [-1.259, 1.78, 3.147], [2.518, 2.67, 3.147], [1.259, 5.341, 3.147], [0.0, 2.67, 3.147], [1.259, 1.78, 3.147], [0.0, 6.231, 3.147], [-1.259, 5.341, 3.147], [-2.518, 2.67, 3.147], [3.772, 4.452, 4.406], [1.262, 4.455, 4.401], [-1.262, 4.46, 4.403], [-3.778, 4.458, 4.407], [-0.004, 3.567, 4.399], [2.519, 3.557, 4.41], [-2.517, 3.566, 4.4], [-0.003, 0.003, 4.411], [-1.259, 1.791, 5.655], [-0.002, 2.662, 5.667], [-1.263, 5.348, 5.666], [1.253, 5.352, 5.667], [-2.518, 2.662, 5.664], [2.516, 2.657, 5.673], [1.256, 1.788, 5.673], [-0.009, 6.223, 5.676], [-0.008, 3.585, 6.911], [-2.518, 3.575, 6.919], [2.513, 3.578, 6.92], [-1.268, 4.435, 6.935], [1.254, 4.436, 6.935], [3.769, 4.447, 6.93], [-0.011, 0.021, 6.937], [-3.781, 4.429, 6.945], [-1.27, 2.377, 8.309], [1.216, 5.934, 8.322], [1.277, 2.335, 8.328], [-1.247, 5.893, 8.335], [2.621, 4.246, 9.569], [-0.038, 4.243, 9.609], [-0.009, 0.681, 9.638], [-2.661, 4.254, 9.769], [-1.278, 2.505, 10.921], [1.237, 2.638, 10.924], [1.232, 5.919, 10.942], [-1.282, 6.054, 10.944], [0.111, 0.72, 12.054], [-2.543, 4.277, 12.209], [2.489, 4.278, 12.239], [-0.162, 4.28, 12.357], [1.231, 2.492, 13.495], [1.231, 6.063, 13.503], [-1.282, 2.36, 13.495], [-1.285, 6.195, 13.503], [-2.408, 4.277, 14.632], [-0.029, 4.276, 14.783], [-0.028, 0.716, 14.783], [2.35, 4.278, 14.935], [-1.288, 6.06, 16.074], [-1.288, 2.491, 16.066], [1.227, 2.358, 16.067], [1.224, 6.193, 16.075], [0.104, 4.275, 17.211], [2.484, 4.276, 17.356], [-2.545, 4.275, 17.328], [-0.169, 0.714, 17.513]]}, "structure_relaxed_in_r2scan": {"lattice_angstrom": [[5.035, 3.561, 0.0], [-5.035, 3.561, 0.0], [-3.791, 0.406, 30.85]], "species": ["Ni", "Ni", "Ni", "Ni", "Ga", "Ni", "Ga", "Ga", "Ni", "Ni", "Ni", "Ni", "C", "C", "C", "C", "C", "C", "C", "C", "C", "C", "C", "C", "C", "C", "C", "C", "C", "C", "C", "C", "C", "C", "C", "C", "C", "C", "C", "C", "C", "C", "C", "C", "C", "C", "C", "C", "C", "C", "C", "C", "C", "C", "C", "C", "C", "C", "C", "C", "C", "C", "C", "C", "C", "C", "C", "C", "C", "C", "C", "C", "C", "C", "C", "C", "C", "C", "C", "C", "C", "C", "C", "C", "C", "C", "C", "C", "C", "C", "C", "C", "C", "C", "C", "C", "C", "C", "C", "C", "C", "C", "C", "C", "C", "C", "C", "C", "C", "C", "C", "C", "C", "C", "C", "C", "Ni", "Ni", "Ni", "Ni", "Ga", "Ga", "Ni", "Ga", "Ni", "Ni", "Ni", "Ni", "Ga", "Ni", "Ga", "Ga", "Ni", "Ni", "Ni", "Ni", "Ga", "Ni", "Ga", "Ga", "Ni", "Ni", "Ni", "Ni", "Ga", "Ni", "Ga", "Ga"], "cartesian_positions_angstrom": [[0.011, 5.592, -12.206], [2.535, 2.168, -12.207], [0.012, 2.014, -12.2], [-2.514, 1.884, -12.19], [-3.64, 3.851, -10.995], [-1.255, 3.825, -10.886], [3.797, 3.856, -10.853], [1.14, 3.839, -10.774], [-2.548, 2.148, -9.607], [-0.003, 5.758, -9.628], [2.562, 2.129, -9.604], [0.017, 2.079, -9.582], [-2.523, 3.582, -8.182], [2.523, 3.581, -8.18], [0.002, 3.576, -8.184], [-1.262, 4.42, -8.182], [0.002, 0.028, -8.177], [-3.783, 4.448, -8.161], [1.266, 4.445, -8.173], [3.781, 4.432, -8.148], [-2.517, 2.669, -6.922], [2.52, 2.666, -6.926], [1.262, 5.348, -6.926], [-1.261, 5.345, -6.938], [-1.258, 1.793, -6.923], [1.26, 1.791, -6.921], [-0.0, 6.217, -6.929], [0.001, 2.669, -6.925], [1.259, 4.452, -5.661], [-1.255, 4.445, -5.672], [-2.519, 3.569, -5.663], [-5.043, 3.559, -5.669], [3.774, 4.453, -5.66], [-3.783, 4.446, -5.663], [0.003, 3.563, -5.663], [2.518, 3.565, -5.666], [1.254, 5.348, -4.402], [-1.263, 5.338, -4.41], [1.265, 1.779, -4.406], [-2.518, 2.671, -4.407], [-1.256, 1.786, -4.402], [-0.007, 6.231, -4.407], [0.007, 2.668, -4.404], [2.519, 2.674, -4.408], [-2.518, 3.561, -3.147], [1.259, 4.451, -3.147], [0.0, 0.0, -3.147], [-1.259, 4.451, -3.147], [0.0, 3.561, -3.147], [-1.259, 0.89, -3.147], [2.518, 3.561, -3.147], [1.259, 0.89, -3.147], [-1.259, 5.341, -1.888], [-2.518, 2.67, -1.888], [1.259, 1.78, -1.888], [0.0, 6.231, -1.888], [1.259, 5.341, -1.888], [0.0, 2.67, -1.888], [-1.259, 1.78, -1.888], [2.518, 2.67, -1.888], [0.0, 0.0, -0.629], [-1.259, 4.451, -0.629], [2.518, 3.561, -0.629], [1.259, 0.89, -0.629], [-2.518, 3.561, -0.629], [1.259, 4.451, -0.629], [0.0, 3.561, -0.629], [-1.259, 0.89, -0.629], [1.259, 1.78, 0.629], [0.0, 6.231, 0.629], [-1.259, 1.78, 0.629], [2.518, 2.67, 0.629], [-1.259, 5.341, 0.629], [-2.518, 2.67, 0.629], [1.259, 5.341, 0.629], [0.0, 2.67, 0.629], [2.518, 3.561, 1.888], [1.259, 0.89, 1.888], [0.0, 3.561, 1.888], [-1.259, 0.89, 1.888], [0.0, 0.0, 1.888], [-1.259, 4.451, 1.888], [-2.518, 3.561, 1.888], [1.259, 4.451, 1.888], [-1.259, 1.78, 3.147], [2.518, 2.67, 3.147], [1.259, 5.341, 3.147], [0.0, 2.67, 3.147], [1.259, 1.78, 3.147], [0.0, 6.231, 3.147], [-1.259, 5.341, 3.147], [-2.518, 2.67, 3.147], [3.776, 4.446, 4.404], [1.256, 4.449, 4.408], [-1.262, 4.453, 4.411], [-3.771, 4.449, 4.408], [-0.003, 3.566, 4.405], [2.516, 3.562, 4.408], [-2.517, 3.56, 4.408], [0.004, 0.006, 4.407], [-1.258, 1.781, 5.668], [-0.002, 2.664, 5.667], [-1.258, 5.354, 5.674], [1.257, 5.349, 5.666], [-2.517, 2.66, 5.668], [2.513, 2.664, 5.671], [1.255, 1.788, 5.668], [0.002, 6.229, 5.677], [-0.001, 3.585, 6.891], [-2.514, 3.566, 6.905], [2.513, 3.57, 6.916], [-1.262, 4.423, 6.921], [1.257, 4.437, 6.921], [3.778, 4.437, 6.929], [0.007, 0.032, 6.923], [-3.771, 4.435, 6.926], [-1.277, 2.377, 8.323], [1.214, 5.886, 8.347], [1.287, 2.309, 8.349], [-1.258, 5.82, 8.368], [2.634, 4.179, 9.517], [-0.024, 4.163, 9.595], [-0.007, 0.634, 9.628], [-2.657, 4.169, 9.737], [-1.276, 2.448, 10.942], [1.251, 2.578, 10.933], [1.236, 5.856, 10.95], [-1.276, 5.991, 10.948], [0.125, 0.657, 12.039], [-2.537, 4.222, 12.21], [2.502, 4.221, 12.234], [-0.158, 4.222, 12.365], [1.243, 2.435, 13.502], [1.245, 6.001, 13.516], [-1.266, 2.293, 13.507], [-1.272, 6.14, 13.519], [-2.386, 4.216, 14.63], [-0.011, 4.216, 14.796], [-0.011, 0.656, 14.796], [2.363, 4.216, 14.962], [-1.265, 5.997, 16.09], [-1.267, 2.432, 16.076], [1.25, 2.292, 16.073], [1.244, 6.14, 16.085], [0.137, 4.209, 17.227], [2.516, 4.208, 17.382], [-2.523, 4.21, 17.358], [-0.146, 0.652, 17.554]]}}, {"contact_face": "(110)", "contact_strains_percent": [0.7, -3.7], "area_angstrom2": 53.8, "formula": "C144Ga27Ni51", "electron_barrier_eV": 3.99, "hole_barrier_eV": 1.31, "interface_energy_J_per_m2": 4.55, "k_mesh": [4, 4, 1], "largest_force_eV_per_angstrom": 0.271, "relaxation_settled": true, "thickest_mixed_layer_angstrom": 0.0, "contact_atoms": 78, "contact_atoms_over_3.6_angstrom_from_the_semiconductors": 54, "structure_from_the_learned_potential": {"lattice_angstrom": [[5.035, 3.561, 0.0], [-5.035, 7.121, 0.0], [3.441, 0.383, 32.047]], "species": ["Ga", "Ni", "Ga", "Ni", "Ni", "Ga", "Ni", "Ni", "Ni", "Ga", "Ga", "Ga", "Ni", "Ni", "Ni", "Ni", "Ni", "Ni", "C", "C", "C", "C", "C", "C", "C", "C", "C", "C", "C", "C", "C", "C", "C", "C", "C", "C", "C", "C", "C", "C", "C", "C", "C", "C", "C", "C", "C", "C", "C", "C", "C", "C", "C", "C", "C", "C", "C", "C", "C", "C", "C", "C", "C", "C", "C", "C", "C", "C", "C", "C", "C", "C", "C", "C", "C", "C", "C", "C", "C", "C", "C", "C", "C", "C", "C", "C", "C", "C", "C", "C", "C", "C", "C", "C", "C", "C", "C", "C", "C", "C", "C", "C", "C", "C", "C", "C", "C", "C", "C", "C", "C", "C", "C", "C", "C", "C", "C", "C", "C", "C", "C", "C", "C", "C", "C", "C", "C", "C", "C", "C", "C", "C", "C", "C", "C", "C", "C", "C", "C", "C", "C", "C", "C", "C", "C", "C", "C", "C", "C", "C", "C", "C", "C", "C", "C", "C", "C", "C", "C", "C", "C", "C", "Ni", "Ni", "Ni", "Ni", "Ni", "Ni", "Ga", "Ga", "Ga", "Ni", "Ni", "Ni", "Ga", "Ni", "Ga", "Ni", "Ni", "Ga", "Ni", "Ni", "Ni", "Ga", "Ga", "Ga", "Ni", "Ni", "Ni", "Ni", "Ni", "Ni", "Ga", "Ga", "Ga", "Ni", "Ni", "Ni", "Ni", "Ni", "Ni", "Ga", "Ga", "Ga", "Ni", "Ni", "Ni", "Ga", "Ga", "Ga", "Ni", "Ni", "Ni", "Ni", "Ni", "Ni", "Ga", "Ga", "Ga", "Ni", "Ni", "Ni"], "cartesian_positions_angstrom": [[-0.128, 5.412, -10.988], [2.383, 1.873, -10.987], [-3.51, 6.622, -10.974], [-0.988, 3.065, -10.97], [0.707, 7.812, -10.959], [3.205, 4.244, -10.956], [1.893, 5.848, -9.868], [0.202, 1.095, -9.841], [-1.473, 6.976, -9.852], [-0.651, 9.323, -9.604], [-2.335, 4.628, -9.52], [1.028, 3.332, -9.528], [-0.099, 5.159, -8.49], [-1.171, 2.842, -8.47], [-3.69, 6.515, -8.458], [-2.639, 8.637, -8.462], [3.086, 4.001, -8.362], [0.624, 7.582, -8.348], [-2.544, 6.157, -6.893], [-1.24, 5.425, -6.896], [1.238, 5.404, -6.882], [0.017, 9.725, -6.87], [-0.029, 2.578, -6.882], [1.274, 1.849, -6.891], [2.54, 6.155, -6.869], [-1.29, 8.966, -6.878], [2.528, 2.686, -6.868], [0.02, 6.249, -6.868], [1.233, 8.881, -6.868], [3.754, 5.319, -6.861], [-0.011, 3.564, -5.696], [-2.527, 7.126, -5.686], [-1.254, 4.445, -5.695], [1.245, 4.432, -5.688], [-5.034, 7.138, -5.676], [-2.511, 3.571, -5.686], [-1.27, 8.006, -5.683], [-3.774, 8.008, -5.694], [2.506, 3.591, -5.644], [3.77, 4.415, -5.648], [-0.011, 7.153, -5.651], [1.26, 7.974, -5.648], [0.009, 9.785, -4.404], [0.004, 2.673, -4.407], [-2.518, 6.23, -4.406], [1.256, 5.343, -4.413], [-1.25, 1.785, -4.401], [2.512, 2.666, -4.398], [-1.256, 5.345, -4.411], [-0.001, 6.234, -4.402], [2.522, 6.226, -4.408], [1.258, 1.777, -4.41], [-1.261, 8.906, -4.405], [-3.769, 5.335, -4.403], [-2.518, 7.121, -3.147], [1.259, 8.011, -3.147], [2.518, 3.561, -3.147], [-3.777, 8.011, -3.147], [0.0, 3.561, -3.147], [3.777, 4.451, -3.147], [0.0, 7.121, -3.147], [-1.259, 4.451, -3.147], [0.0, 0.0, -3.147], [-1.259, 8.011, -3.147], [-2.518, 3.561, -3.147], [1.259, 4.451, -3.147], [-1.259, 8.902, -1.888], [-2.518, 6.231, -1.888], [3.777, 5.341, -1.888], [2.518, 2.67, -1.888], [1.259, 5.341, -1.888], [0.0, 2.67, -1.888], [-3.777, 5.341, -1.888], [0.0, 6.231, -1.888], [1.259, 1.78, -1.888], [0.0, 9.792, -1.888], [-1.259, 5.341, -1.888], [2.518, 6.231, -1.888], [0.0, 0.0, -0.629], [-1.259, 8.011, -0.629], [0.0, 3.561, -0.629], [3.777, 4.451, -0.629], [-2.518, 3.561, -0.629], [1.259, 4.451, -0.629], [-2.518, 7.121, -0.629], [1.259, 8.011, -0.629], [2.518, 3.561, -0.629], [1.259, 0.89, -0.629], [0.0, 7.121, -0.629], [-1.259, 4.451, -0.629], [1.259, 1.78, 0.629], [0.0, 9.792, 0.629], [1.259, 5.341, 0.629], [0.0, 2.67, 0.629], [-1.259, 5.341, 0.629], [2.518, 6.231, 0.629], [-1.259, 8.902, 0.629], [-2.518, 6.231, 0.629], [-1.259, 1.78, 0.629], [2.518, 2.67, 0.629], [-3.777, 5.341, 0.629], [0.0, 6.231, 0.629], [2.518, 3.561, 1.888], [1.259, 0.89, 1.888], [-2.518, 3.561, 1.888], [1.259, 4.451, 1.888], [0.0, 7.121, 1.888], [-1.259, 4.451, 1.888], [0.0, 0.0, 1.888], [-1.259, 8.011, 1.888], [0.0, 3.561, 1.888], [3.777, 4.451, 1.888], [-2.518, 7.121, 1.888], [1.259, 8.011, 1.888], [-1.259, 1.78, 3.147], [2.518, 2.67, 3.147], [-1.259, 5.341, 3.147], [2.518, 6.231, 3.147], [-3.777, 5.341, 3.147], [0.0, 6.231, 3.147], [1.259, 1.78, 3.147], [0.0, 9.792, 3.147], [1.259, 5.341, 3.147], [0.0, 2.67, 3.147], [-1.259, 8.902, 3.147], [-2.518, 6.231, 3.147], [-3.775, 8.011, 4.401], [-2.522, 7.12, 4.402], [2.526, 3.57, 4.396], [-1.258, 4.452, 4.398], [0.001, 0.006, 4.411], [0.001, 3.57, 4.406], [3.777, 4.461, 4.413], [-0.0, 7.126, 4.404], [-1.261, 8.012, 4.408], [-2.517, 3.567, 4.417], [1.254, 8.013, 4.417], [1.267, 4.454, 4.413], [2.527, 2.661, 5.638], [1.261, 1.836, 5.641], [-1.253, 5.377, 5.644], [0.0, 6.226, 5.67], [-1.255, 8.919, 5.674], [-2.516, 6.214, 5.679], [-0.004, 2.667, 5.68], [0.012, 9.785, 5.701], [-1.26, 1.8, 5.687], [-3.775, 5.346, 5.699], [2.529, 6.232, 5.7], [1.27, 5.364, 5.695], [-3.757, 8.003, 6.81], [-2.551, 7.183, 6.842], [-1.23, 4.467, 6.861], [0.029, 0.089, 6.886], [2.519, 3.548, 6.878], [3.771, 4.381, 6.871], [-0.018, 3.626, 6.882], [1.283, 4.393, 6.9], [-2.488, 3.636, 6.908], [-1.293, 7.993, 6.909], [-0.034, 7.132, 6.912], [1.245, 7.936, 6.909], [2.426, 2.042, 8.26], [-0.454, 5.722, 8.342], [-1.296, 3.268, 8.453], [-3.786, 6.962, 8.453], [2.715, 4.69, 8.481], [0.198, 8.208, 8.548], [-2.595, 5.152, 9.493], [0.77, 3.947, 9.593], [-0.874, 10.07, 9.597], [-0.068, 1.607, 9.839], [1.567, 6.353, 9.862], [-1.761, 7.406, 9.891], [1.982, 1.949, 10.919], [-0.584, 5.484, 10.964], [-1.426, 3.151, 10.976], [-3.923, 6.707, 10.978], [2.758, 4.35, 11.009], [0.243, 7.92, 11.014], [-2.75, 4.724, 12.146], [0.623, 3.515, 12.151], [-1.08, 9.498, 12.172], [1.411, 5.868, 12.388], [-0.235, 1.116, 12.371], [-1.924, 7.042, 12.39], [-0.661, 5.283, 13.49], [2.694, 4.115, 13.51], [-4.016, 6.479, 13.497], [0.172, 7.674, 13.518], [-1.5, 2.912, 13.495], [1.864, 1.732, 13.503], [-2.744, 4.728, 14.625], [0.61, 3.543, 14.627], [-1.071, 9.484, 14.64], [1.425, 5.865, 14.868], [-0.245, 1.114, 14.86], [-1.925, 7.045, 14.869], [-0.737, 5.069, 16.027], [2.615, 3.889, 16.032], [-4.094, 6.255, 16.023], [0.102, 7.449, 16.036], [-1.577, 2.696, 16.021], [1.779, 1.511, 16.025], [-2.902, 4.277, 17.19], [0.451, 3.095, 17.186], [-1.232, 9.031, 17.191], [1.268, 5.414, 17.432], [-0.407, 0.662, 17.419], [-2.087, 6.596, 17.42], [-0.816, 4.851, 18.561], [2.538, 3.667, 18.558], [-4.175, 6.031, 18.546], [0.018, 7.228, 18.554], [-1.652, 2.472, 18.544], [1.699, 1.287, 18.545], [-2.899, 4.278, 19.673], [0.455, 3.098, 19.67], [-1.236, 9.036, 19.678], [1.271, 5.426, 19.909], [4.636, 4.22, 19.89], [-2.094, 6.607, 19.886]]}, "structure_relaxed_in_r2scan": {"lattice_angstrom": [[5.035, 3.561, 0.0], [-5.035, 7.121, 0.0], [3.539, 0.382, 32.111]], "species": ["Ga", "Ni", "Ga", "Ni", "Ni", "Ga", "Ni", "Ni", "Ni", "Ga", "Ga", "Ga", "Ni", "Ni", "Ni", "Ni", "Ni", "Ni", "C", "C", "C", "C", "C", "C", "C", "C", "C", "C", "C", "C", "C", "C", "C", "C", "C", "C", "C", "C", "C", "C", "C", "C", "C", "C", "C", "C", "C", "C", "C", "C", "C", "C", "C", "C", "C", "C", "C", "C", "C", "C", "C", "C", "C", "C", "C", "C", "C", "C", "C", "C", "C", "C", "C", "C", "C", "C", "C", "C", "C", "C", "C", "C", "C", "C", "C", "C", "C", "C", "C", "C", "C", "C", "C", "C", "C", "C", "C", "C", "C", "C", "C", "C", "C", "C", "C", "C", "C", "C", "C", "C", "C", "C", "C", "C", "C", "C", "C", "C", "C", "C", "C", "C", "C", "C", "C", "C", "C", "C", "C", "C", "C", "C", "C", "C", "C", "C", "C", "C", "C", "C", "C", "C", "C", "C", "C", "C", "C", "C", "C", "C", "C", "C", "C", "C", "C", "C", "C", "C", "C", "C", "C", "C", "Ni", "Ni", "Ni", "Ni", "Ni", "Ni", "Ga", "Ga", "Ga", "Ni", "Ni", "Ni", "Ga", "Ni", "Ga", "Ni", "Ni", "Ga", "Ni", "Ni", "Ni", "Ga", "Ga", "Ga", "Ni", "Ni", "Ni", "Ni", "Ni", "Ni", "Ga", "Ga", "Ga", "Ni", "Ni", "Ni", "Ni", "Ni", "Ni", "Ga", "Ga", "Ga", "Ni", "Ni", "Ni", "Ga", "Ga", "Ga", "Ni", "Ni", "Ni", "Ni", "Ni", "Ni", "Ga", "Ga", "Ga", "Ni", "Ni", "Ni"], "cartesian_positions_angstrom": [[-0.139, 5.406, -11.001], [2.369, 1.878, -10.982], [-3.514, 6.629, -10.989], [-1.006, 3.078, -10.985], [0.695, 7.818, -10.973], [3.184, 4.244, -10.985], [1.88, 5.858, -9.861], [0.175, 1.111, -9.84], [-1.47, 6.974, -9.852], [-0.655, 9.332, -9.611], [-2.355, 4.635, -9.502], [1.04, 3.343, -9.515], [-0.12, 5.167, -8.501], [-1.153, 2.838, -8.485], [-3.695, 6.528, -8.46], [-2.633, 8.61, -8.458], [3.104, 4.01, -8.445], [0.593, 7.573, -8.413], [-2.548, 6.171, -6.878], [-1.233, 5.423, -6.88], [1.25, 5.42, -6.848], [0.022, 9.727, -6.851], [-0.028, 2.597, -6.866], [1.282, 1.84, -6.866], [2.538, 6.17, -6.847], [-1.282, 8.955, -6.854], [2.533, 2.671, -6.856], [0.023, 6.253, -6.863], [1.237, 8.892, -6.858], [3.759, 5.338, -6.842], [-0.006, 3.572, -5.689], [-2.525, 7.12, -5.678], [-1.251, 4.453, -5.69], [1.251, 4.44, -5.685], [-5.024, 7.131, -5.678], [-2.508, 3.583, -5.68], [-1.272, 7.997, -5.674], [-3.769, 8.002, -5.68], [2.516, 3.59, -5.655], [3.783, 4.417, -5.652], [-0.007, 7.152, -5.646], [1.26, 7.98, -5.649], [0.005, 9.785, -4.406], [0.002, 2.67, -4.41], [-2.516, 6.226, -4.403], [1.257, 5.347, -4.406], [-1.253, 1.782, -4.402], [2.51, 2.668, -4.404], [-1.257, 5.342, -4.408], [-0.003, 6.23, -4.403], [2.522, 6.226, -4.407], [1.257, 1.779, -4.406], [-1.262, 8.906, -4.404], [-3.771, 5.339, -4.403], [-2.518, 7.121, -3.147], [1.259, 8.011, -3.147], [2.518, 3.561, -3.147], [-3.777, 8.011, -3.147], [0.0, 3.561, -3.147], [3.777, 4.451, -3.147], [0.0, 7.121, -3.147], [-1.259, 4.451, -3.147], [0.0, 0.0, -3.147], [-1.259, 8.011, -3.147], [-2.518, 3.561, -3.147], [1.259, 4.451, -3.147], [-1.259, 8.902, -1.888], [-2.518, 6.231, -1.888], [3.777, 5.341, -1.888], [2.518, 2.67, -1.888], [1.259, 5.341, -1.888], [0.0, 2.67, -1.888], [-3.777, 5.341, -1.888], [0.0, 6.231, -1.888], [1.259, 1.78, -1.888], [0.0, 9.792, -1.888], [-1.259, 5.341, -1.888], [2.518, 6.231, -1.888], [0.0, 0.0, -0.629], [-1.259, 8.011, -0.629], [0.0, 3.561, -0.629], [3.777, 4.451, -0.629], [-2.518, 3.561, -0.629], [1.259, 4.451, -0.629], [-2.518, 7.121, -0.629], [1.259, 8.011, -0.629], [2.518, 3.561, -0.629], [1.259, 0.89, -0.629], [0.0, 7.121, -0.629], [-1.259, 4.451, -0.629], [1.259, 1.78, 0.629], [0.0, 9.792, 0.629], [1.259, 5.341, 0.629], [0.0, 2.67, 0.629], [-1.259, 5.341, 0.629], [2.518, 6.231, 0.629], [-1.259, 8.902, 0.629], [-2.518, 6.231, 0.629], [-1.259, 1.78, 0.629], [2.518, 2.67, 0.629], [-3.777, 5.341, 0.629], [0.0, 6.231, 0.629], [2.518, 3.561, 1.888], [1.259, 0.89, 1.888], [-2.518, 3.561, 1.888], [1.259, 4.451, 1.888], [0.0, 7.121, 1.888], [-1.259, 4.451, 1.888], [0.0, 0.0, 1.888], [-1.259, 8.011, 1.888], [0.0, 3.561, 1.888], [3.777, 4.451, 1.888], [-2.518, 7.121, 1.888], [1.259, 8.011, 1.888], [-1.259, 1.78, 3.147], [2.518, 2.67, 3.147], [-1.259, 5.341, 3.147], [2.518, 6.231, 3.147], [-3.777, 5.341, 3.147], [0.0, 6.231, 3.147], [1.259, 1.78, 3.147], [0.0, 9.792, 3.147], [1.259, 5.341, 3.147], [0.0, 2.67, 3.147], [-1.259, 8.902, 3.147], [-2.518, 6.231, 3.147], [-3.776, 8.009, 4.401], [-2.516, 7.121, 4.405], [2.522, 3.566, 4.401], [-1.264, 4.445, 4.402], [0.003, -0.002, 4.407], [-0.003, 3.564, 4.408], [3.78, 4.448, 4.405], [0.007, 7.121, 4.404], [-1.252, 8.005, 4.408], [-2.522, 3.555, 4.41], [1.26, 8.007, 4.41], [1.26, 4.45, 4.408], [2.523, 2.655, 5.647], [1.259, 1.822, 5.654], [-1.257, 5.376, 5.649], [0.001, 6.219, 5.659], [-1.255, 8.912, 5.675], [-2.526, 6.2, 5.674], [-0.005, 2.659, 5.679], [0.009, 9.774, 5.688], [-1.257, 1.783, 5.681], [-3.782, 5.332, 5.69], [2.528, 6.222, 5.692], [1.266, 5.352, 5.69], [-3.758, 7.995, 6.806], [-2.546, 7.178, 6.825], [-1.23, 4.453, 6.846], [0.044, 0.068, 6.861], [2.522, 3.551, 6.878], [3.773, 4.389, 6.871], [-0.018, 3.623, 6.853], [1.275, 4.396, 6.879], [-2.475, 3.619, 6.883], [-1.292, 7.97, 6.872], [-0.031, 7.115, 6.907], [1.245, 7.934, 6.896], [2.434, 1.988, 8.341], [-0.351, 5.703, 8.399], [-1.275, 3.242, 8.449], [-3.763, 6.936, 8.454], [2.764, 4.682, 8.507], [0.271, 8.167, 8.582], [-2.533, 5.115, 9.476], [0.82, 3.891, 9.584], [-0.844, 10.036, 9.58], [0.001, 1.575, 9.819], [1.607, 6.326, 9.872], [-1.688, 7.336, 9.878], [2.049, 1.903, 10.923], [-0.517, 5.426, 10.974], [-1.376, 3.11, 10.994], [-3.869, 6.66, 10.977], [2.806, 4.319, 11.009], [0.297, 7.895, 11.039], [-2.695, 4.693, 12.174], [0.674, 3.467, 12.173], [-1.028, 9.466, 12.199], [1.466, 5.824, 12.399], [-0.179, 1.076, 12.371], [-1.868, 6.995, 12.395], [-0.596, 5.26, 13.517], [2.761, 4.088, 13.527], [-3.955, 6.454, 13.522], [0.232, 7.648, 13.547], [-1.439, 2.888, 13.525], [1.923, 1.7, 13.52], [-2.681, 4.71, 14.646], [0.677, 3.526, 14.644], [-1.008, 9.468, 14.66], [1.493, 5.84, 14.886], [-0.179, 1.094, 14.871], [-1.864, 7.021, 14.883], [-0.669, 5.054, 16.057], [2.684, 3.869, 16.06], [-4.024, 6.242, 16.055], [0.168, 7.431, 16.063], [-1.507, 2.68, 16.053], [1.847, 1.494, 16.055], [-2.833, 4.27, 17.234], [0.524, 3.086, 17.231], [-1.16, 9.017, 17.239], [1.343, 5.398, 17.472], [-0.334, 0.646, 17.459], [-2.014, 6.58, 17.465], [-0.739, 4.842, 18.596], [2.616, 3.658, 18.591], [-4.101, 6.026, 18.591], [0.102, 7.22, 18.587], [-1.576, 2.468, 18.578], [1.778, 1.283, 18.583], [-2.815, 4.29, 19.728], [0.535, 3.107, 19.719], [-1.151, 9.041, 19.733], [1.363, 5.426, 19.948], [4.714, 4.22, 19.924], [-1.999, 6.613, 19.927]]}}], "notes_on_the_results": {"notes": ["the search could add or remove atoms at the chemical potentials given, as if from a reservoir, and the interface energy includes what that gained; had the two crystals been their only source, with pure elements left over, the same cells would give 4.41 J/m², or less if those elements reacted in turn"]}, "run_times": ["structure search with the learned potential PET-MAD, 4 runs (140 to 222 atoms): 832 to 1,462 s each on 16 vCPUs (AMD EPYC).", "r²SCAN relaxation in our DFT code, 4 runs (140 to 222 atoms): 236 to 683 s each on 16 vCPUs (AMD EPYC, Intel Xeon).", "r²SCAN single point in our DFT code (140 atoms): 541 s on 16 vCPUs (AMD EPYC).", "r²SCAN single point in our DFT code, 3 runs (148 to 222 atoms): 182 to 301 s each on 16 vCPUs (AMD EPYC, Intel Xeon)."]}